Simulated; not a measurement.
{"formula": "FeV4O12", "space_group": "P1", "property": "band gap", "method": {"name": "HSE06, without phonons or spin–orbit coupling", "program": "dft", "known_error": "In our tests on 44 magnetic insulators of 3d metals, HSE06 missed the measured gap, mostly an edge of absorption, by 0.7 eV on average, and was usually too wide."}, "notes": ["Whether the gap is direct is judged in the zone of the magnetic cell, which is twice as large as the crystal's primitive cell and folds its bands.", "Excitations within a partly filled d shell can absorb light far below this gap.", "The remaining notes are on the crystal's structure and ground state.", "r²SCAN+U can choose the wrong magnetic order, or give one to a crystal that really has none."], "structure": {"cell": {"a": 5.928, "b": 6.534, "c": 6.576, "alpha": 78.13, "beta": 75.54, "gamma": 76.09}, "sites": [["Fe", "1a", 0, 0, 0], ["V", "1a", 0.0004, 0.5611, 0.8425], ["V", "1a", 0.4724, 0.2769, 0.2828], ["V", "1a", 0.4749, 0.774, 0.6828], ["V", "1a", 0.9473, 0.1603, 0.4636], ["O", "1a", 0.0251, 0.3038, 0.9478], ["O", "1a", 0.0264, 0.9817, 0.298], ["O", "1a", 0.1632, 0.316, 0.4137], ["O", "1a", 0.2757, 0.6103, 0.6787], ["O", "1a", 0.3385, 0.9061, 0.8857], ["O", "1a", 0.47, 0.4679, 0.0849], ["O", "1a", 0.4905, 0.9541, 0.4655], ["O", "1a", 0.6281, 0.0921, 0.1049], ["O", "1a", 0.6698, 0.3215, 0.4233], ["O", "1a", 0.7684, 0.633, 0.7003], ["O", "1a", 0.9203, 0.037, 0.714], ["O", "1a", 0.9436, 0.7039, 0.0376]], "relaxed_in": "r²SCAN+U (U = 2.5 eV on Fe and 1 eV on V)", "starting_structure": "a calculated one from the Materials Project"}, "values": {"band_gap_eV": 2.71, "gap_type": "indirect, but nearly direct", "least_direct_gap_eV": 2.74, "sizes_of_the_largest_moments_within_atomic_spheres_μB": {"Fe": 4.01, "O": 0.66, "V": 0.15}}, "ground_state": {"method": "r²SCAN+U", "program": "dft", "energy_above_hull_meV_per_atom": 107, "band_gap_eV": 1.38, "magnetic_order": "antiferromagnetic", "kind_of_order_is_decided_in_this_method": false}, "notes_on_the_results": {"notes": ["The remaining notes are on the crystal's structure and ground state.", "The crystal's relaxation began in space group C2 with 17 atoms in the primitive cell, and didn't keep that symmetry."]}, "run_times": {"this_property": ["HSE06 single point with band energies (34 atoms, 16 k-points, bands at 4 k-points, spin-polarised): 99 s on 16 vCPUs (AMD EPYC)."]}}